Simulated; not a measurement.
{"material": "amorphous Ta₄₇Ti₂₁W₁₆Zr₁₆ oxide", "family": "optical oxide films and glasses", "design": {"base": "Ta", "second": "Zr", "second_percent": 16, "third": "W", "third_percent": 16, "fourth": "Ti", "fourth_percent": 21}, "nominal_atomic_percent": {"O": 70.54, "Ta": 13.84, "Ti": 6.19, "W": 4.71, "Zr": 4.71}, "method": "One cell of this glass, which learned potentials quenched from the melt and DFT then relaxed. One cell's values scatter about the glass's. Springs kept the hot anions from pairing. So fast a quench leaves more disorder than a real glass has, and the composition may really crystallise or unmix. VASP then calculated the cells in r²SCAN+rVV10 at one k-point, without spin. A cell counts as relaxed if no force is over 0.15 eV/Å. A learned potential proposes how the ions follow a strain or a field, and directions in which it slides are pinned. That can leave one cell's modulus a fifth too high. The moduli are Voigt's averages, an upper bound. Neighbours are counted within 1.32 times the cation's usual distance to its three nearest anions, and their means are over the cations. The mean bond length averages each kind of bond's median. The formation energy is from the elements' crystals and molecules, whose runs had their own cutoff and k-meshes, with no correction. The electrons' responses are plain r²SCAN's. The spectrum is of independent electrons on a finer mesh, with the empty bands raised by HSE06's shift. Tauc's line is fitted where α is 30,000 to 200,000 per cm, and no gap is given where it ends well below the cells' lowest transitions. The index is at 633 nm, from ε∞ in a finite field, with that spectrum's dispersion.", "check_against_measurements": {"summary": "Against measurements on dense films and bulk glasses of oxides and oxynitrides, this method's mean error, and its root-mean-square error in a change, were: density 1% low and 5% (45 cases); Young's modulus 18% low and 21% (29 cases); index 1% high and 3% (34 cases); dielectric constant κ 3% low and 37% (76 cases); Tauc gap 13% low and 23% (31 cases, and 1 with no value). Over amorphous materials of all sorts, they were 1% high and 2% for 50 bond lengths, and 1% high and 13% for 53 coordination numbers. No formation energy or thermal conductivity was compared.", "properties": {"density": {"bar": "met", "least_change_taken_as_resolved": "12%"}, "Young's modulus": {"bar": "missed, with an error in a change of 21% (23% among films), against a bar of 11% and 64% for predicting no change", "least_change_taken_as_resolved": "26%"}, "refractive index": {"bar": "missed, with an error in a change of 4.1% among films, against a bar of 3.5% and 19% for predicting no change", "least_change_taken_as_resolved": "7%"}, "dielectric constant κ": {"bar": "missed, with an error in a change of 37% (45% among films), against a bar of 15% and 90% for predicting no change", "least_change_taken_as_resolved": "57%"}, "Tauc gap": {"bar": "missed, with an error in a change of 23%, against a bar of 9% and 39% for predicting no change", "least_change_taken_as_resolved": "26%"}, "mean bond length": {"bar": "missed, with an error in a change of 2.7% among films, against a bar of 2% and 22% for predicting no change", "least_change_taken_as_resolved": "4%"}, "mean coordination number": {"bar": "missed, with an error in a change of 13% (15% among films), against a bar of 10% and 69% for predicting no change", "least_change_taken_as_resolved": "17%"}}}, "atoms_in_the_cell": {"O": 72, "Ta": 14, "Ti": 6, "W": 5, "Zr": 5}, "density_g_per_cm3": 6.335, "youngs_modulus_gpa": 84.182, "mean_coordination": 5.633, "mean_bond_length_angstrom": 1.96, "formation_energy_ev_per_atom": -3.016, "bulk_modulus_gpa": 84.612, "shear_modulus_gpa": 31.548, "failures": [], "structure_from_the_learned_potential": {"cubic_cell_side_angstrom": 11.242, "positions_angstrom": {"O": [[6.47, 2.662, 6.261], [9.402, 8.024, 5.414], [7.391, 8.629, 2.172], [1.638, 1.266, 9.29], [4.236, 5.378, 9.657], [0.112, 4.835, 9.959], [5.566, 1.165, 0.429], [4.875, 7.633, 2.987], [9.082, 5.028, 8.384], [0.928, 5.021, 2.455], [10.116, 10.265, 8.438], [7.966, 1.844, 4.018], [0.234, 8.901, 0.484], [10.834, 3.005, 8.045], [3.974, 2.079, 7.709], [0.564, 0.358, 1.586], [0.067, 1.294, 4.535], [1.439, 3.306, 0.265], [8.062, 1.911, 0.602], [10.838, 4.038, 4.299], [7.96, 2.543, 8.799], [6.796, 0.475, 9.491], [9.215, 1.775, 6.252], [1.565, 8.674, 3.288], [3.362, 5.444, 4.153], [1.835, 3.395, 5.656], [7.278, 6.569, 3.888], [9.624, 7.807, 8.045], [7.163, 9.05, 4.759], [6.61, 6.451, 8.965], [8.335, 4.218, 3.043], [7.979, 9.046, 10.044], [3.988, 9.261, 5.023], [0.587, 8.716, 6.318], [9.38, 6.886, 10.417], [5.606, 9.663, 11.12], [4.504, 4.825, 7.224], [5.301, 8.833, 8.317], [9.86, 6.471, 3.411], [8.502, 4.341, 5.956], [4.036, 0.135, 9.815], [0.684, 6.361, 7.699], [5.544, 7.234, 6.185], [2.957, 7.64, 9.248], [6.509, 6.819, 0.45], [10.57, 1.882, 10.669], [2.099, 9.794, 8.2], [4.498, 10.972, 7.204], [6.102, 11.234, 5.385], [9.981, 8.896, 3.027], [4.41, 10.094, 2.005], [10.636, 2.693, 1.976], [3.028, 7.351, 6.827], [1.536, 6.567, 0.415], [10.118, 5.1, 1.026], [9.583, 10.565, 5.488], [2.414, 0.019, 3.792], [9.539, 0.26, 2.678], [0.909, 6.228, 4.964], [0.564, 8.077, 9.458], [7.497, 9.739, 7.445], [5.154, 2.929, 9.799], [2.249, 3.758, 8.863], [1.918, 0.688, 6.585], [7.291, 4.226, 10.703], [9.652, 10.612, 0.311], [3.921, 1.793, 4.876], [2.975, 1.215, 1.043], [5.86, 4.372, 4.187], [2.653, 9.938, 0.102], [3.842, 7.713, 0.513], [1.965, 2.754, 3.202]], "Ta": [[10.363, 6.196, 8.896], [7.388, 3.46, 4.723], [1.869, 1.606, 4.957], [9.053, 3.16, 7.423], [2.104, 8.211, 10.903], [6.891, 2.321, 10.388], [3.16, 9.651, 3.454], [5.487, 8.162, 1.248], [0.576, 2.793, 9.653], [9.293, 9.403, 6.968], [6.517, 9.905, 9.419], [5.113, 1.36, 6.171], [1.679, 4.676, 4.248], [2.852, 0.257, 8.211]], "Ti": [[0.668, 5.049, 0.586], [10.713, 10.092, 1.723], [9.529, 0.85, 4.533], [7.535, 5.99, 10.384], [9.675, 1.339, 1.075], [1.228, 2.066, 1.706]], "W": [[8.193, 8.078, 3.704], [4.005, 3.866, 8.675], [10.019, 4.732, 2.864], [4.143, 0.069, 0.408], [1.616, 7.968, 7.669]], "Zr": [[10.019, 9.101, 10.114], [4.747, 6.801, 8.194], [5.66, 9.43, 6.232], [5.188, 6.244, 4.459], [0.009, 7.882, 4.462]]}}, "structure_relaxed_by_dft": {"cubic_cell_side_angstrom": 11.192, "positions_angstrom": {"O": [[6.528, 2.626, 6.295], [9.357, 7.967, 5.386], [7.345, 8.668, 2.191], [1.616, 1.229, 9.198], [4.192, 5.333, 9.618], [0.055, 4.784, 9.905], [5.571, 1.192, 0.459], [4.758, 7.771, 3.077], [8.995, 5.017, 8.3], [0.901, 4.979, 2.441], [10.091, 10.236, 8.382], [7.884, 1.789, 3.936], [0.245, 8.865, 0.477], [10.73, 2.991, 7.973], [3.926, 2.071, 7.65], [0.565, 0.367, 1.537], [0.106, 1.229, 4.486], [1.428, 3.284, 0.218], [8.026, 1.959, 0.655], [10.778, 3.993, 4.29], [7.928, 2.57, 8.796], [6.812, 0.507, 9.499], [9.171, 1.815, 6.141], [1.605, 8.592, 3.305], [3.329, 5.41, 4.126], [1.833, 3.308, 5.638], [7.19, 6.526, 3.783], [9.535, 7.786, 8.012], [7.143, 8.963, 4.789], [6.58, 6.441, 8.971], [8.281, 4.177, 2.998], [7.916, 9.011, 9.991], [3.867, 9.269, 5.159], [0.541, 8.685, 6.317], [9.333, 6.869, 10.383], [5.581, 9.63, 11.075], [4.505, 4.791, 7.17], [5.272, 8.759, 8.287], [9.788, 6.434, 3.41], [8.44, 4.385, 5.873], [4.057, 0.147, 9.784], [0.654, 6.312, 7.669], [5.509, 7.185, 6.162], [2.941, 7.578, 9.223], [6.469, 6.824, 0.535], [10.504, 1.865, 10.605], [2.148, 9.721, 8.172], [4.651, 10.954, 7.286], [6.031, 11.164, 5.273], [9.946, 8.84, 3.01], [4.473, 10.101, 2.017], [10.592, 2.704, 1.96], [2.997, 7.26, 6.793], [1.535, 6.522, 0.402], [10.051, 5.126, 1.009], [9.526, 10.513, 5.418], [2.495, 11.18, 3.685], [9.515, 0.244, 2.643], [0.885, 6.161, 4.974], [0.558, 8.044, 9.41], [7.461, 9.755, 7.419], [5.123, 2.903, 9.737], [2.196, 3.742, 8.788], [2.028, 0.561, 6.479], [7.246, 4.247, 10.7], [9.6, 10.57, 0.299], [3.959, 1.838, 4.846], [2.982, 1.257, 1.043], [5.804, 4.321, 4.203], [2.67, 9.923, 0.13], [3.811, 7.708, 0.578], [1.978, 2.746, 3.171]], "Ta": [[10.288, 6.161, 8.848], [7.361, 3.421, 4.666], [1.929, 1.515, 4.871], [8.942, 3.179, 7.352], [2.094, 8.188, 10.873], [6.851, 2.337, 10.378], [3.235, 9.507, 3.469], [5.463, 8.209, 1.291], [0.551, 2.773, 9.559], [9.255, 9.372, 6.921], [6.474, 9.899, 9.346], [5.138, 1.355, 6.143], [1.655, 4.597, 4.256], [2.886, 0.25, 8.176]], "Ti": [[0.649, 5.018, 0.569], [10.662, 10.057, 1.716], [9.487, 0.854, 4.478], [7.485, 6.006, 10.408], [9.627, 1.345, 1.053], [1.254, 2.056, 1.664]], "W": [[8.163, 8.021, 3.685], [3.967, 3.833, 8.609], [9.975, 4.687, 2.834], [4.15, 0.081, 0.437], [1.604, 7.922, 7.64]], "Zr": [[9.961, 9.065, 10.052], [4.725, 6.758, 8.178], [5.638, 9.374, 6.21], [5.143, 6.204, 4.448], [0.025, 7.819, 4.446]]}}, "run_times": ["melt and quench on the learned potential PET-MAD-S 1.6 (with VASP's single points, to correct its pressure), 6 runs (99 to 102 atoms): 11,338 to 16,086 s each on 4 vCPUs (AMD EPYC).", "r²SCAN+rVV10 relaxation in VASP, 6 runs (99 to 102 atoms): 1,012 to 3,284 s each on 16 vCPUs (AMD EPYC, Intel Xeon).", "r²SCAN response to a field in VASP, 4 runs (99 to 102 atoms): 1,639 to 3,235 s each on 16 vCPUs (AMD EPYC, Intel Xeon).", "r²SCAN+rVV10 force constants in VASP, 4 runs (99 to 102 atoms): 708 to 1,218 s each on 16 vCPUs (AMD EPYC, Intel Xeon).", "r²SCAN+rVV10 elastic constants in VASP, 5 runs (99 to 102 atoms): 984 to 1,496 s each on 16 vCPUs (AMD EPYC, Intel Xeon).", "HSE06 levels in VASP, 4 runs (99 to 102 atoms): 236 to 383 s each on 16 vCPUs (AMD EPYC, Intel Xeon).", "r²SCAN optical spectrum in VASP, 4 runs (99 to 102 atoms): 712 to 1,034 s each on 16 vCPUs (AMD EPYC, Intel Xeon).", "r²SCAN response to a field in VASP (again, by damped steps, as the Born charges had missed their sum rule), 2 runs (99 to 102 atoms): 3,385 to 6,662 s each on 16 vCPUs (AMD EPYC).", "r²SCAN+rVV10 elastic constants in VASP, with no result: 1,484 s on 16 vCPUs (AMD EPYC)."]}